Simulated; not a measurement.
{"formula": "Sr2MnAs2", "space_group": "Ibam", "property": "electric field gradients and quadrupole couplings", "method": {"name": "r²SCAN+rVV10", "program": "dft", "known_error": "In our tests on 74 crystals, none a known magnet or with a U, 83 quadrupole couplings lay typically 10% from the measured ones, but small ones can be far off, and in four salts with nearly degenerate d orbitals Fe's Mössbauer splittings were mostly 1.6 to 3 times too large."}, "notes": ["The gradients are for atoms at rest. Vzz is the tensor's principal value of largest size. A coupling is the size of eQVzz/h, for the isotope's tabulated quadrupole moment Q (Stone, IAEA, INDC(NDS)-0833, 2021).", "The gradients are those of the magnetic state, whose order, uneven filling of the orbitals or slight distortion can give a site a gradient or an asymmetry that the structure's symmetry forbids. Where it makes a site's atoms differ, the largest is given. An NQR line leaves out the hyperfine field of that order, which would split it.", "The remaining notes are on the crystal's structure and ground state.", "Without a U, the gap in r²SCAN+rVV10 of a compound with moments on an open d shell can be several times too narrow.", "r²SCAN+rVV10 can choose the wrong magnetic order, or give one to a crystal that really has none."], "structure": {"cell": {"a": 6.72, "b": 12.798, "c": 6.26}, "sites": [["Sr", "8j", 0.1847, 0.3575, 0], ["Mn", "4a", 0, 0, 0.25], ["As", "8j", 0.2134, 0.1117, 0]], "relaxed_in": "r²SCAN+rVV10", "starting_structure": "a calculated one, made by putting other elements into a structure from the Materials Project or the Crystallography Open Database and relaxing it with the learned potential PET-OMat"}, "values": {"sites": {"Sr": {"Vzz_1e21_V_per_m2": -2.21, "asymmetry": 0.37, "isotope": "87Sr", "quadrupole_coupling_size_MHz": 16.3, "highest_NQR_line_MHz": 2.69}, "Mn": {"Vzz_1e21_V_per_m2": -0.98, "asymmetry": 0.56, "isotope": "55Mn", "quadrupole_coupling_size_MHz": 7.82, "highest_NQR_line_MHz": 2.22}, "As": {"Vzz_1e21_V_per_m2": -1.63, "asymmetry": 0.63, "Vzz_axis": "at 72° to its shortest bond (to Mn)", "isotope": "75As", "quadrupole_coupling_size_MHz": 12.2, "highest_NQR_line_MHz": 6.51}}}, "ground_state": {"method": "r²SCAN+rVV10", "program": "dft", "energy_above_hull_meV_per_atom": 0, "magnetic_order": "antiferromagnetic"}, "notes_on_the_results": {"notes": ["By Löwdin's projections, As's p orbital along the axis of Vzz holds 1.42 electrons, and the two across it 1.39 each on average. These counts move charge from anions to cations, so they compare only between sites with like neighbours, and to about 0.03 electron. In our tests an imbalance of under 0.2 electron followed the gradient poorly."]}, "run_times": {"this_property": ["r²SCAN+rVV10 single point with electric field gradients (20 atoms, 100 k-points, spin-polarised): 23 s on 16 vCPUs (AMD EPYC).", "r²SCAN+rVV10 single point (20 atoms, 100 k-points, spin-polarised): 46 s on 16 vCPUs (AMD EPYC).", "Together these used 18 vCPU-minutes."]}}